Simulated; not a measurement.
{"formula": "Sc2RuAg", "space_group": "P4/mmm", "property": "electron–phonon coupling and superconductivity", "method": {"name": "Harmonic phonons and their coupling to the electrons by linear response in r²SCAN, without spin–orbit coupling, and then the isotropic Eliashberg equations, with an assumed μ* of 0.13, the conventional value (arXiv:cond-mat/9604124), which we take at the phonons' root mean square energy", "program": "dft", "known_error": "In our tests on 39 superconductors it gave 0.3 to 5.5 times the measured transition temperature, and typically 1.3 times, on 20 its λ was typically 1.5 times the value inferred from experiment, and a few metals that hardly superconduct, or don't, got transitions of up to 12 K."}, "notes": ["The mesh of phonons stands for a supercell 12 Å wide. The electrons' smearing of 0.4 eV, with which the phonons were calculated, can hide a weak charge-density wave. For the sums over the Fermi surface, the phonons and their coupling were interpolated onto a much denser mesh.", "A transition temperature of zero means that none was found down to 0.1 K."], "caution": "Some of these results are doubtful; see the notes after them.", "structure": {"cell": {"a": 3.241, "c": 6.916}, "sites": [["Sc", "2g", 0, 0, 0.2217], ["Ru", "1c", 0.5, 0.5, 0], ["Ag", "1d", 0.5, 0.5, 0.5]], "relaxed_in": "r²SCAN", "starting_structure": "a calculated one from the Open Quantum Materials Database"}, "values": {"electron_phonon_coupling_lambda": 0.25, "lambda_by_the_element_that_moves": {"Sc": 0.1, "Ru": 0.05, "Ag": 0.09}, "three_lowest_branches_share_of_lambda_percent": 45, "most_strongly_coupled_share_of_the_zone_that_gives_half_of_lambda_percent": 38, "superconducting_temperature_K": 0.0, "superconducting_temperature_at_other_mu_star_K": {"0.10": 0, "0.16": 0}, "superconducting_temperature_anisotropic_K": 0.0, "sommerfeld_coefficient_with_phonon_enhancement_mJ_per_K2_per_mol_of_formula_units": 5.8, "states_of_both_spins_at_fermi_level_per_eV_per_atom": 0.49, "plasma_energy_eV": 5.1, "root_mean_square_fermi_speed_1e6_m_per_s": 0.6, "coupling_weighted_logarithmic_mean_phonon_energy_meV": 14, "coupling_weighted_root_mean_square_phonon_energy_meV": 19, "lambda_times_mean_square_phonon_energy_meV2": 85, "phonon_energy_below_which_half_of_lambda_lies_meV": 13, "highest_phonon_energy_meV": 36}, "ground_state": {"method": "r²SCAN", "program": "dft", "energy_above_hull_meV_per_atom": 0, "magnetic_order": "none"}, "notes_on_the_results": {"notes": ["With an eighth of the points on the mesh for the Fermi surface, λ comes out within 1%. The full mesh's density of states is within 3% of the converged one. The phonons' own mesh wasn't refined. At q = (0, 0, 0.5), q = (0.5, 0, 0), q = (0.5, 0, 0.5) and q = (0.5, 0.5, 0) in the reciprocal axes of the cell that is given, where a distortion would double the primitive cell, the phonons are merely interpolated, so an instability there could be missed."]}, "run_times": {"this_property": ["r²SCAN single point (4 atoms, 128 k-points): 5 s on 4 vCPUs (Intel Xeon).", "r²SCAN relaxation (4 atoms, 512 k-points, 5 steps): 11 s on 4 vCPUs (Intel Xeon).", "r²SCAN relaxation (4 atoms, 2,890 k-points, 5 steps): 10 s on 16 vCPUs (Intel Xeon).", "r²SCAN DFPT electron–phonon coupling with its ground state, Boltzmann resistivity and Eliashberg equations (4 atoms, 486 k-points, 18-point q-mesh, 9,216-point fine k- and q-mesh): 37 min on 16 vCPUs (Intel Xeon).", "Together these used 9.9 vCPU-hours."]}}